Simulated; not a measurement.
{"formula": "Sc4InAl3", "space_group": "Pmma", "property": "Bader charges", "method": {"name": "r²SCAN, with Bader's analysis of the density", "program": "our DFT code", "known_error": "In our tests on over 100 crystals, our DFT code's and VASP's mean charges of an element differed by 0.01 e in the median, and by about 0.3 e at most, in perchlorates, where our DFT code's match a calculation with all the electrons."}, "notes": ["Sites are numbered by element in the order of the structure's list, and are given only where an element's atoms differ by 0.05 e or more.", "A Bader charge is not an oxidation state: in a salt it's usually smaller, and in an alloy it also counts how the atoms share the space.", "Our own script averages the atoms' charges, and gives any maximum of the density on a bond between two like atoms of a non-metal or metalloid to those atoms.", "Electrons between the atoms, as in an electride, count as an atom's unless the density has a maximum there."], "caution": "The crystal's structure or ground state is in some doubt; see the notes after the results.", "structure": {"cell": {"a": 9.908, "b": 6.269, "c": 5.163}, "sites": [["Sc", "4g", 0, 0.2554, 0], ["Sc", "4k", 0.25, 0.2548, 0.3736], ["In", "2c", 0, 0, 0.5], ["Al", "2d", 0, 0.5, 0.5], ["Al", "2e", 0.25, 0, 0.8678], ["Al", "2f", 0.25, 0.5, 0.8593]], "relaxed_in": "r²SCAN", "starting_structure": "a calculated one from the Alexandria database"}, "values": {"mean_charges_e": {"Sc": 1.26, "In": -1.42, "Al": -1.21}, "charges_of_unlike_sites_e": {"Al1": -1.11, "Al2": -1.19, "Al3": -1.34}, "mean_basin_volumes_Å3": {"Sc": 13.0, "In": 29.5, "Al": 26.3}}, "ground_state": {"method": "r²SCAN", "program": "our DFT code", "energy_above_hull_meV_per_atom": 28, "magnetic_order": "antiferromagnetic"}, "notes_on_the_results": {"notes": ["The remaining notes are on the crystal's structure and ground state.", "DFT often gives a metal weak moments that the real one lacks, so this one's may not be real."]}, "run_times": {"this_property": ["Our DFT code, r²SCAN single point with Bader charges (16 atoms, 288 k-points, spin-polarised): 79 s on 16 vCPUs (AMD EPYC)."]}}